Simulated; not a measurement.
{"formula": "Ca2Mo3O8", "space_group": "P-1", "property": "Bader charges", "method": {"name": "r²SCAN+U (U = 2.7 eV on Mo), with Bader's analysis of the density", "program": "our DFT code", "known_error": "In our tests on over 100 crystals, our DFT code's and VASP's mean charges of an element differed by 0.01 e in the median, and by about 0.3 e at most, in perchlorates, where our DFT code's match a calculation with all the electrons."}, "notes": ["Sites are numbered by element in the order of the structure's list, and are given only where an element's atoms differ by 0.05 e or more.", "A Bader charge is not an oxidation state: in a salt it's usually smaller, and in an alloy it also counts how the atoms share the space.", "Our own script averages the atoms' charges, and gives any maximum of the density on a bond between two like atoms of a non-metal or metalloid to those atoms.", "The remaining notes are on the crystal's structure and ground state.", "The gap in r²SCAN+U may be too narrow, but a U on Mo or W can also open a gap in a crystal that is really a metal.", "r²SCAN+U can choose the wrong magnetic order, or give one to a crystal that really has none.", "With a U, an order of the d orbitals can distort a crystal far more than it really does."], "caution": "The crystal's structure or ground state is in some doubt; see the notes after the results.", "values": {"mean_charges_e": {"Ca": 1.64, "Mo": 2.3, "O": -1.27}, "charges_of_unlike_sites_e": {"O1": -1.29, "O2": -1.29, "O3": -1.29, "O4": -1.22}, "mean_basin_volumes_Å3": {"Ca": 12.6, "Mo": 11.0, "O": 14.5}}, "structure": {"cell": {"a": 5.213, "b": 6.393, "c": 6.441, "alpha": 119.61, "beta": 107.75, "gamma": 90.31}, "sites": [["Ca", "2i", 0.1584, 0.7231, 0.4442], ["Mo", "1a", 0, 0, 0], ["Mo", "2i", 0.4926, 0.2627, 0.0075], ["O", "2i", 0.0988, 0.1048, 0.7779], ["O", "2i", 0.0991, 0.6765, 0.7897], ["O", "2i", 0.424, 0.0933, 0.2051], ["O", "2i", 0.438, 0.5913, 0.202]], "relaxed_in": "r²SCAN+U (U = 2.7 eV on Mo)", "starting_structure": "a calculated one from the Alexandria database"}, "ground_state": {"method": "r²SCAN+U", "program": "our DFT code", "energy_above_hull_meV_per_atom": 46, "magnetic_order": "ferrimagnetic"}, "notes_on_the_results": {"notes": ["The remaining notes are on the crystal's structure and ground state.", "The crystal's relaxation began in space group C2/m with 13 atoms in the primitive cell, and didn't keep that symmetry.", "Learned potentials relaxed some other structures of this formula and put them higher, and DFT didn't calculate them, so one may still be lower.", "Against the structure on which the magnetic orders were first compared, the lowest one's relaxation strains the crystal by up to 1.7%.", "A U works against bonds between atoms of Mo or W, and favours moments in their place. In this crystal, atoms of Mo or W have moments, and their polyhedra share edges or faces. Not all such neighbours really bond. But if these do, their moments, their couplings and the gap may be false, and a form with shorter bonds may be more stable. An oxide may also seem much more stable than it is: of 36 with such moments, the U lowered the energy above the hull in 28, and by over 100 meV per atom in 11."]}, "run_times": {"this_property": ["Our DFT code, r²SCAN+U single point with Bader charges (13 atoms, 252 k-points, spin-polarised): 37 s on 16 vCPUs (AMD EPYC)."]}}